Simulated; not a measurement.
{"formula": "Y6CrSi2S14", "space_group": "P1", "property": "relaxed structure and formation energy", "method": {"name": "r²SCAN", "program": "dft", "known_error": "On compounds other than oxides and halides in our tests, it missed measured formation enthalpies by 0.06 eV per atom and volumes by 1.6% on average. Its competing phases and elements may have used any of our builds. Put on one zero, their energies agreed within 0.13 meV per atom in nine of ten, but about one magnetic run in fifty ended in another state."}, "notes": ["A learned potential took the relaxation's first steps, and DFT finished it. No distortion of lower symmetry was looked for, except any that an order of spins or orbitals brings, so the crystal may be unstable against one.", "The hull is built from a list of measured and predicted phases of these elements, in the same method. Most of those were relaxed by a learned potential and then loosely by DFT, which in a few left the potential's cell as it was.", "In our tests the cohesive energies of 22 transition metals missed by 0.4 eV per atom on average, and a compound carries its elements' errors in proportion.", "A label such as Y1 counts that element's sites, in the structure's order.", "Its gap is called direct or indirect in the zone of the magnetic cell, which is twice as large as the crystal's primitive cell and folds its bands.", "r²SCAN can choose the wrong magnetic order, or give one to a crystal that really has none."], "caution": "Some of these results are doubtful; see the notes after them.", "structure": {"cell": {"a": 5.683, "b": 9.769, "c": 9.865, "alpha": 60.6, "beta": 89.62, "gamma": 89.98}, "sites": [["Y", "1a", 0, 0, 0], ["Y", "1a", 0.0005, 0.8987, 0.5878], ["Y", "1a", 0.0033, 0.482, 0.0967], ["Y", "1a", 0.5025, 0.3586, 0.8635], ["Y", "1a", 0.5047, 0.2547, 0.4543], ["Y", "1a", 0.506, 0.7696, 0.3579], ["Cr", "1a", 0.286, 0.1279, 0.2236], ["Si", "1a", 0.4123, 0.7951, 0.8936], ["Si", "1a", 0.9196, 0.4588, 0.5586], ["S", "1a", 0.0348, 0.2906, 0.9669], ["S", "1a", 0.0514, 0.2166, 0.3781], ["S", "1a", 0.0524, 0.8857, 0.3181], ["S", "1a", 0.2645, 0.0223, 0.7516], ["S", "1a", 0.2638, 0.7126, 0.1195], ["S", "1a", 0.2651, 0.6489, 0.8116], ["S", "1a", 0.2884, 0.4617, 0.5567], ["S", "1a", 0.5184, 0.3713, 0.1373], ["S", "1a", 0.5206, 0.0403, 0.0701], ["S", "1a", 0.5367, 0.9632, 0.4857], ["S", "1a", 0.7699, 0.2315, 0.701], ["S", "1a", 0.7703, 0.6071, 0.6378], ["S", "1a", 0.7733, 0.5415, 0.3327], ["S", "1a", 0.7815, 0.7922, 0.8972]], "relaxed_in": "r²SCAN", "before_relaxation": {"source": "a calculated one from the Materials Project", "space_group": "P3", "cell": {"a": 9.917, "c": 5.614}, "sites": [["Y", "3d", 0.1228, 0.3557, 0], ["Y", "3d", 0.3559, 0.2325, 0.4984], ["Cr", "1a", 0, 0, 0.2624], ["Si", "1b", "1/3", "2/3", 0.4114], ["Si", "1c", "2/3", "1/3", 0.9141], ["S", "1b", "1/3", "2/3", 0.7862], ["S", "1c", "2/3", "1/3", 0.2887], ["S", "3d", 0.0834, 0.2456, 0.501], ["S", "3d", 0.1086, 0.5881, 0.2615], ["S", "3d", 0.2449, 0.1593, 0.0247], ["S", "3d", 0.5185, 0.1075, 0.7643]]}}, "values": {"formation_energy_eV_per_atom": -1.86, "energy_above_hull_meV_per_atom": 0, "cohesive_energy_eV_per_atom": 5.29, "band_gap_eV": 0.58, "gap_is_direct": false, "least_direct_gap_eV": 0.62, "density_g_per_cm3": 3.8, "volume_Å3_per_atom": 20.74, "magnetic_order": "antiferromagnetic", "kind_of_order_is_decided_in_this_method": true, "net_moment_μB_per_formula_unit": 0.0, "dimensions_of_bonding": 3, "is_polar": true, "nearest_neighbours_Å": {"Si–S": 2.1, "Cr–S": 2.46, "Y–S": 2.7}, "neighbours": {"Y1, Y2 and Y3": "8 S at 2.70 to 3.17 Å", "Y4, Y5 and Y6": "8 S at 2.72 to 3.26 Å and 1 Cr at 3.32 to 3.36 Å", "Cr": "6 S at 2.46 to 2.70 Å and 6 Y at 3.32 to 3.55 Å [CrS₆ octahedron, angles 85 to 95°]", "Si1 and Si2": "4 S at 2.10 to 2.14 Å [SiS₄ tetrahedron, angles 104 to 114°]", "S1, S2, S3 and S10": "1 Cr at 2.46 to 2.70 Å and 4 Y (3 at 2.70 to 2.80 and 1 at 3.16 to 3.26 Å)", "S4, S5, S6, S7, S11, S12, S13 and S14": "1 Si at 2.10 to 2.14 Å and 3 Y at 2.78 to 3.01 Å", "S8 and S9": "1 Cr at 2.46 to 2.47 Å and 4 Y at 2.75 to 3.11 Å"}, "shortest_distances_of_other_pairs_Å": {"Y–Si": 3.55}, "lowest_mixture_of_other_formulas": [{"formula": "Y4Si3S12", "space_group": "P2_1/c", "share_of_atoms": 0.482, "formation_energy_eV_per_atom": -1.633, "structure_is_by_analogy": true}, {"formula": "Y2S3", "space_group": "Ia-3", "share_of_atoms": 0.399, "formation_energy_eV_per_atom": -2.408, "structure_is_by_analogy": true}, {"formula": "Cr2S3", "space_group": "R-3", "share_of_atoms": 0.109, "formation_energy_eV_per_atom": -1.044, "structure_is_from": "the Materials Project"}, {"formula": "Si", "share_of_atoms": 0.011}], "energy_above_that_mixture_meV_per_atom": 0}, "notes_on_the_results": {"notes": ["The crystal's relaxation began in space group P3 with 23 atoms in the primitive cell, and didn't keep that symmetry.", "Through its 8 S, each Y shares faces with 2 Y and 1 Cr, edges with 4 Y and 1 Si, and corners with 6 Y, 1 Cr and 2 Si. Through its 6 S, Cr shares faces with 6 Y, and corners with 6 Y. Through its 4 S, each Si shares edges with 3 Y, and corners with 6 Y.", "The formation energy is relative to hcp Y (ferromagnetic in r²SCAN, unlike the real metal; the moments lower that metal by about 40 meV per Y atom), antiferromagnetic bcc Cr, diamond Si and orthorhombic S₈.", "The Y₂S₃ in the mixture lies 9 meV per atom below a measured form, which is in space group P2_1/m (COD 4030479).", "Another structure of this formula, one from the Materials Project in space group P3, lies 1 meV per atom above the crystal, which counts as a tie, and has nearly the same volume.", "The starting structure's symmetry leaves electrons in a partly filled degenerate level, so strains that split it were tried too, and led to this state.", "Without a U, the gap in r²SCAN of a compound with moments on an open d shell can be several times too narrow."]}, "run_times": {"relaxation_and_ground_state": ["The learned potential PET-OMat, first guess at the structure, which DFT may not use (23 atoms): 9 s on 4 vCPUs (AMD EPYC).", "r²SCAN single point (23 atoms, 24 k-points, spin-polarised): 27 s on 4 vCPUs (AMD EPYC).", "r²SCAN single point, 21 runs (spin-polarised): from 11 s (23 atoms, 36 k-points, light settings) to 2.6 min (46 atoms, 64 k-points, light settings) on 16 vCPUs (AMD EPYC), summing to 16 min.", "r²SCAN relaxation, 3 runs (spin-polarised): from 57 s (23 atoms, 112 k-points, 7 steps) to 1.9 min (23 atoms, 45 k-points, 12 steps) on 16 vCPUs (AMD EPYC), summing to 4.0 min.", "r²SCAN single point with band energies, 2 runs (46 atoms, 48 k-points, spin-polarised): 3.9 min (bands at 53 k-points) and 5.5 min (bands at 124 k-points) on 16 vCPUs (AMD EPYC).", "Together these used 8.0 vCPU-hours."]}}